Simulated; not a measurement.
{"formula": "MoRu6Ga5", "space_group": "Immm", "property": "orbital make-up of the electronic states", "method": {"name": "r²SCAN, with Löwdin's projections of the states", "program": "our DFT code", "known_error": "In our tests on 61 crystals, our DFT code and VASP agreed within 0.05 eV on a centre and 1 point on a share nine times in ten, but another choice of orbitals often changes a share by 10 to 60% of itself, and typically moves a centre by 0.1 eV, or by 0.3 for an early metal's d and 0.7 for a metal's p."}, "notes": ["Our DFT code projects the states on free atoms' orbitals, made orthogonal by Löwdin's method, and our own script averages over energy, so counts and shares are approximate.", "A shell's centre is the mean energy of the middle 80% of its filled states, over all its element's atoms, and its marks are the means around their 10% and 90% points. Its count includes its share of the bonds, so a formally empty shell has one too.", "Energies are from the Fermi level, and states are counted down to −12 eV, or −17 for Mo 4d, Ga 4s and Ga 4p. A shell may have gaps between its marks, so its centre is a mean and needn't be a level. Weight in a distant band can pull a mark far out, and the centre too.", "Densities of states are of both spins, and are converged to about 5%, except beside narrow peaks and in dips. Those at the Fermi level are averaged over about 0.1 eV, so beside a steep edge they take in its tail.", "The rest of the states lies in shells that aren't named, such as most elements' outer s, or in no orbital, as between the atoms. Most metals' empty p shells aren't projected on, so their neighbours' counts and shares take in part of that weight."], "values": {"filled_shells": {"Mo 4d": {"electrons_per_atom": 4.8, "centre_eV": -3.77, "lower_mark_eV": -5.7, "upper_mark_eV": -1.9}, "Ru 4d": {"electrons_per_atom": 7.4, "centre_eV": -2.36, "lower_mark_eV": -5.1, "upper_mark_eV": -0.5}, "Ga 4s": {"electrons_per_atom": 1.0, "centre_eV": -7.61, "lower_mark_eV": -9.6, "upper_mark_eV": -4.3}, "Ga 4p": {"electrons_per_atom": 2.1, "centre_eV": -4.01, "lower_mark_eV": -7.7, "upper_mark_eV": -1.3}}, "states_at_the_fermi_level_per_eV_per_atom": 0.3, "mean_states_per_eV_per_atom_in_ranges_from_the_fermi_level": {"−1.5 to 0 eV": 0.99, "−0.3 to 0 eV": 0.6, "0 to 0.3 eV": 0.27, "0 to 1.5 eV": 0.51}, "shares_at_the_fermi_level_percent": {"Ru 4d": 79, "Ga 4p": 10, "Mo 4d": 5, "Ga 4s": 1, "the rest": 5}, "states_at_the_fermi_level_per_eV_per_atom_of_its_element": {"Mo 4d": 0.17, "Ru 4d": 0.48, "Ga 4s": 0.008, "Ga 4p": 0.069}}, "structure": {"cell": {"a": 4.272, "b": 6.019, "c": 12.767}, "sites": [["Mo", "2a", 0, 0, 0], ["Ru", "4h", 0, 0.2448, 0.5], ["Ru", "8l", 0, 0.2527, 0.1675], ["Ga", "2d", 0.5, 0, 0.5], ["Ga", "4i", 0, 0, 0.3313], ["Ga", "4j", 0.5, 0, 0.1621]], "relaxed_in": "r²SCAN", "starting_structure": "a calculated one from the Alexandria database"}, "ground_state": {"method": "r²SCAN", "program": "our DFT code", "energy_above_hull_meV_per_atom": 0, "magnetic_order": "none"}, "notes_on_the_results": {"notes": ["Within 1.5 eV of the Fermi level the density of states, per eV and atom and averaged over about 0.1 eV, is highest (1.22) at −0.75 eV. It stays above half of that from −2.23 to −0.18 eV, which reaches beyond those 1.5 eV. Within 1.5 eV of the Fermi level it is lowest (0.26) at +0.10 eV."]}, "run_times": {"this_property": ["Our DFT code, r²SCAN single point with density of states (12 atoms, 9×9×9 k-mesh, 16×16×16 k-mesh for the density of states): 64 s on 16 vCPUs (AMD EPYC)."]}}